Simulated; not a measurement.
{"formula": "Al2BiSb", "space_group": "I-42d", "property": "point defect", "of": {"defect": "Sb on Bi's site"}, "method": {"name": "HSE06 supercell at one k-point, with the atoms held where r²SCAN+rVV10 left them after a search in PBEsol, and corrected for its size", "program": "VASP 6.6.1, with our DFT code for the band gap and the permittivities, and pydefect 0.10.1 for the correction"}, "notes": ["Charges from +2 to −2 were calculated, in a supercell of 48 atoms whose images lie 11.7 Å apart. There, at one mean-value k-point, away from Γ, VASP relaxed 14 defect structures with PBEsol, and then, with r²SCAN+rVV10, the best at each charge that the defect held. A relaxation stops, often at its first step in the second functional, once it is predicted to gain under 4 meV more in the first or 8 meV in the second, and that gain is counted. One that runs out of steps may have up to 50 meV left. The size correction (after Kumagai and Oba) uses a static permittivity of 13.4.", "An electron that might trap itself beside it wasn't sought. Only the nearest neighbours are listed, so longer bonds may be left out.", "The remaining notes are on the crystal's structure and ground state.", "The ground state's two gaps alone don't show whether spin–orbit coupling has inverted the bands.", "Without spin–orbit coupling, the gap in r²SCAN+rVV10 of a compound of Pb, Bi or Po can be far wider than the real one, as it is in PbTe and Bi₂Te₃.", "With spin–orbit coupling a gap in r²SCAN+rVV10 is usually too narrow, unless the bands are inverted, so it needn't be nearer the real one than the gap without."], "structure": {"cell": {"a": 6.247, "c": 12.489}, "sites": [["Al", "8d", 0.2591, 0.25, 0.125], ["Bi", "4a", 0, 0, 0], ["Sb", "4b", 0, 0, 0.5]], "relaxed_in": "r²SCAN+rVV10", "starting_structure": "a calculated one from the Alexandria database"}, "values": {"host_band_gap_eV": 1.26, "stable_charges": [0], "transition_levels": []}, "ground_state": {"method": "r²SCAN+rVV10", "program": "our DFT code", "energy_above_hull_meV_per_atom": 14, "magnetic_order": "none"}, "notes_on_the_results": {"notes": ["VASP then ran HSE06 on one of the defect's structures and on the perfect cell, with the atoms held. Those are the states that were stable in r²SCAN or might become so, and the hybrid hasn't tested any other charge. The valence-band top is the perfect cell's highest level, moved by r²SCAN's step from its k-point to the true top, and the gap of 1.3 eV is HSE06's by our DFT code. These values leave out spin–orbit coupling, which narrows the ground state's gap by 0.39 eV.", "The defect is neutral at every Fermi level, with no level found in the gap. No positive state was found to be stable in the gap. No negative state was found to be stable in the gap.", "Counting from the valence-band top, the study from r²SCAN+rVV10's energies, in the same gap, has no level in the gap.", "At a charge of 0, it has 4 Al at 2.68 Å, where Bi had 4 Al at 2.74 Å."], "on_the_method": {"known_error": "This sort of defect wasn't checked systematically, but donors' levels deeper than 0.1 eV were 0.3 eV from measured ones on average, and anion vacancies' 0.5 eV."}}, "run_times": {"this_property": ["Our DFT code, r²SCAN single point, 2 runs (8 atoms): 5 s (36 k-points) and 8 s (147 k-points) on 4 vCPUs (AMD EPYC).", "Our DFT code, r²SCAN single point with band energies, 2 runs (8 atoms, 36 k-points): 6 s (bands at 14 k-points) and 10 s (bands at 49 k-points) on 4 vCPUs (AMD EPYC).", "Our DFT code, HSE06 single point with band energies (8 atoms, 75 k-points, bands at 3 k-points): 60 s on 16 vCPUs (AMD EPYC).", "Our DFT code, r²SCAN single point with band energies (8 atoms, 75 k-points, bands at 4 k-points): 6 s on 4 vCPUs (AMD EPYC).", "Our DFT code, r²SCAN DFPT Γ-point phonons, permittivity and Born charges with their ground state (8 atoms, 5×5×5 k-mesh, 9×9×9 k-mesh for the density and further k-points of its own for the field's response): 75 s on 16 vCPUs (AMD EPYC).", "pydefect, finite-size charge corrections, 11 runs: 2 to 3 s each on 4 vCPUs, summing to 27 s.", "Its runs, timed or not, include those on the perfect crystal, and the semilocal search for the defect's structures."]}}